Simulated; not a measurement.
{"formula": "CaLa8Co2", "space_group": "C2/m", "property": "electric field gradients and quadrupole couplings", "method": {"name": "r²SCAN", "program": "dft", "known_error": "In our tests on 74 crystals, 83 quadrupole couplings of various elements lay typically 10% from the measured ones, and within 25% four times in five, though small ones can be far off."}, "notes": ["The gradients are for atoms at rest. Vzz is the tensor's principal value of largest size. A coupling is the size of eQVzz/h, for the isotope's tabulated quadrupole moment Q (Stone, IAEA, INDC(NDS)-0833, 2021). A site's number counts its element's sites in the structure's order.", "The remaining notes are on the crystal's structure and ground state.", "r²SCAN puts the magnetic metals Cr, Fe and Co too low in energy beside many of their compounds, so one that has been made can seem unstable, most of all where that element is among its competing phases."], "caution": "Some of these results are doubtful; see the notes after them.", "structure": {"cell": {"a": 14.757, "b": 7.241, "c": 6.719, "beta": 93.07}, "sites": [["Ca", "2a", 0, 0, 0], ["La", "4i", 0.2272, 0, 0.8909], ["La", "4i", 0.4222, 0, 0.1863], ["La", "8j", 0.1298, 0.233, 0.4175], ["Co", "4i", 0.2718, 0, 0.3227]], "relaxed_in": "r²SCAN", "starting_structure": "a calculated one from the Alexandria database"}, "values": {"sites": {"Ca": {"Vzz_1e21_V_per_m2": 3.14, "asymmetry": 0.4, "isotope": "43Ca", "quadrupole_coupling_size_MHz": 3.1, "highest_NQR_line_MHz": 0.653}, "La1": {"Vzz_1e21_V_per_m2": 10.7, "asymmetry": 0.05, "isotope": "139La", "quadrupole_coupling_size_MHz": 53.3, "highest_NQR_line_MHz": 11.4}, "La2": {"Vzz_1e21_V_per_m2": 12.3, "asymmetry": 0.48, "isotope": "139La", "quadrupole_coupling_size_MHz": 61.5, "highest_NQR_line_MHz": 12.9}, "La3": {"Vzz_1e21_V_per_m2": 4.56, "asymmetry": 0.85, "isotope": "139La", "quadrupole_coupling_size_MHz": 22.7, "highest_NQR_line_MHz": 4.49}, "Co": {"Vzz_1e21_V_per_m2": 10.2, "asymmetry": 0.02, "Vzz_axis": "towards a neighbouring La", "isotope": "59Co", "quadrupole_coupling_size_MHz": 104, "highest_NQR_line_MHz": 22.2}}}, "ground_state": {"method": "r²SCAN", "program": "dft", "energy_above_hull_meV_per_atom": 67, "magnetic_order": "none"}, "notes_on_the_results": {"notes": ["By Löwdin's projections, Co's d orbitals hold 7.93 electrons, and dxy + dx²−y² − (dxz + dyz)/2 − dz² is +0.04, with z along the axis of Vzz. These counts move charge from anions to cations, so they compare only between sites with like neighbours, and to about 0.03 electron. A positive imbalance makes Vzz more positive, but uneven p orbitals, which aren't counted, often outweigh it.", "At Ca, La1, La2 and La3, a coarser mesh of k-points may change the gradient by up to a quarter, or by 0.04 × 10²¹ V/m² where it is small.", "Where the asymmetry is near 1, Vzz's sign and axis say little."]}, "run_times": {"this_property": ["r²SCAN single point with electric field gradients, 2 runs (11 atoms): 15 s (256 k-points) and 31 s (504 k-points) on 16 vCPUs (AMD EPYC).", "r²SCAN single point (11 atoms, 256 k-points): 46 s on 16 vCPUs (Intel Xeon).", "Together these used 25 vCPU-minutes."]}}